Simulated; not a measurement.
{"formula": "AgCuCdSiTe4", "space_group": "I-4", "property": "dielectric response", "method": {"name": "r²SCAN perturbation theory for the field, and r²SCAN+rVV10 finite displacements for the vibrations, at 0 K", "program": "dft"}, "notes": ["In our tests on crystals that have gaps under 1.5 eV and no Pb or Bi, the electronic permittivity was up to 40% off.", "Our six compounds of Cu had electronic permittivities 15 to 38% too high.", "The indices and the reflectance, at normal incidence, hold well below the gap and above the vibrations, and the polarisability is by Clausius and Mossotti's relation. A single permittivity is a mean over directions, and the single index and the reflectance follow from the mean electronic permittivity. The principal indices are listed lowest first, and the birefringence is their spread.", "Tensors have x along a and y in the plane of a and b, and a Born tensor is that of the atom at its site's listed position, with a row for each direction of the field.", "The listed frequencies are harmonic, at Γ and transverse, with each degenerate set given once. Stability away from Γ wasn't calculated.", "The static permittivity is for a cell that keeps its shape, so it leaves out any part from a piezoelectric strain.", "The values leave out spin–orbit coupling.", "The remaining notes are on the crystal's structure and ground state.", "r²SCAN+rVV10 puts Cu's and Ag's filled d levels too high, so such a compound's gap is typically 0.6 to 1.1 eV too narrow, and can close.", "With spin–orbit coupling a gap in r²SCAN+rVV10 is usually too narrow, so it needn't be nearer the real one than the gap without."], "caution": "Some of these results are doubtful; see the notes after them.", "structure": {"cell": {"a": 6.231, "c": 12.021}, "sites": [["Ag", "2a", 0, 0, 0], ["Cu", "2b", 0, 0, 0.5], ["Cd", "2c", 0, 0.5, 0.25], ["Si", "2d", 0, 0.5, 0.75], ["Te", "8g", 0.2151, 0.2581, 0.6214]], "relaxed_in": "r²SCAN+rVV10", "starting_structure": "a calculated one from the Open Quantum Materials Database"}, "values": {"static_permittivity": 12.4, "electronic_permittivity": 10.3, "ionic_permittivity": 2.13, "refractive_index": 3.2, "principal_refractive_indices": [3.182, 3.182, 3.248], "birefringence": 0.065, "reflectance_below_the_gap": 0.275, "electronic_polarisability_Å3_per_formula_unit": 42.1, "static_permittivity_tensor": [[12.7, 0, 0], [0, 12.7, 0], [0, 0, 11.9]], "electronic_permittivity_tensor": [[10.1, 0, 0], [0, 10.1, 0], [0, 0, 10.5]], "born_charges_e": [{"site": "Ag", "mean": 1.04, "tensor": [[1.07, -0.15, 0], [0.15, 1.07, 0], [0, 0, 0.97]]}, {"site": "Cu", "mean": 0.84, "tensor": [[0.86, 0.23, 0], [-0.23, 0.86, 0], [0, 0, 0.79]]}, {"site": "Cd", "mean": 2.42, "tensor": [[2.74, 0.04, 0], [-0.04, 2.74, 0], [0, 0, 1.78]]}, {"site": "Si", "mean": 2.28, "tensor": [[2.27, 0, 0], [0, 2.27, 0], [0, 0, 2.32]]}, {"site": "Te", "mean": -1.64, "tensor": [[-1.78, 0.7, 0.01], [0.76, -1.69, -0.03], [0.13, -0.03, -1.47]]}], "infrared_active_frequencies_cm-1": [32, 47, 64, 73, 125, 125, 143, 150, 171, 175, 323, 350], "permittivity_that_each_adds": [0.13, 0.01, 0.05, 0.15, 0.14, 0.72, 0.25, 0.09, 0.11, 0.01, 0.32, 0.14], "other_optical_frequencies_cm-1": [127, 132, 150], "highest_polar_longitudinal_frequency_cm-1": 357}, "ground_state": {"method": "r²SCAN+rVV10", "program": "dft", "energy_above_hull_meV_per_atom": 12, "magnetic_order": "none"}, "notes_on_the_results": {"notes": ["The least direct gap is only 0.65 eV in r²SCAN, whose gaps are usually too narrow, so the electronic permittivity and the figures that follow from it may be too large. In our tests r²SCAN's ε∞ was 7% above measurement in GaAs, but 29% in Cu₂O, whose band edge has d states.", "Of the 2.13 that the ions add to the mean permittivity, 0.72 comes from the vibration at 125 cm⁻¹ (kinetic energy 38% Cd, 30% Te, 20% Ag and 12% Cu), 0.32 from that at 323 cm⁻¹ (89% Si and 11% Te) and 0.25 from that at 143 cm⁻¹ (57% Te, 26% Ag and 16% Cd). The lowest vibration that adds 0.1 or more is at 32 cm⁻¹ (45% Te, 28% Cd and 22% Ag), and adds 0.13. The polar vibrations' mean frequency, weighted by what each adds and taken over inverse squares, is 91 cm⁻¹.", "The lowest optical vibration's kinetic energy is 45% Te, 28% Cd and 22% Ag, and the highest one's 89% Si."], "on_the_method": {"known_error": "In our tests against measurements, in r²SCAN, electronic permittivities over 5, in transition metals' compounds, were typically 16% too high (12 crystals), and static ones under 20 in those compounds were 13% off (10, mostly measured at room temperature)."}}, "run_times": {"this_property": ["r²SCAN+rVV10 finite-difference Γ-point phonons with their ground state (8 atoms, 200 k-points): 11 min on 4 vCPUs (Intel Xeon 6975P-C).", "r²SCAN DFPT permittivity and Born charges with their ground state (8 atoms, 200 k-points, further k-points of its own for the field's response): 80 s on 16 vCPUs (AMD EPYC).", "Together these used 64 vCPU-minutes."]}}